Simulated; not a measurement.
{"formula": "Cu3TcBr2F6", "space_group": "C2/m", "property": "relaxed structure and formation energy", "method": {"name": "r²SCAN", "program": "dft", "known_error": "On oxides and halides in our tests, it missed measured formation enthalpies by 0.07 eV per atom and volumes by 1% on average. Its competing phases and elements may have used any of our builds. Put on one zero, their energies agreed within 0.13 meV per atom in nine of ten, but about one magnetic run in fifty ended in another state."}, "notes": ["DFT took every step of the relaxation. No distortion of lower symmetry was looked for, except any that an order of spins or orbitals brings, so the crystal may be unstable against one.", "The hull is built from a list of measured and predicted phases of these elements, in the same method. Most of those were relaxed by a learned potential and then loosely by DFT, which in a few left the potential's cell as it was.", "In our tests the cohesive energies of 22 transition metals missed by 0.4 eV per atom on average, and a compound carries its elements' errors in proportion.", "The density takes Tc's mass number as 98.", "The states at the Fermi level are averaged over about 0.1 eV.", "A label such as Cu1 counts that element's sites, in the structure's order.", "The formation energy is relative to fcc Cu, hcp Tc, solid Br₂ and F₂ molecules.", "Our list of phases has no other structure of this formula, so none was compared.", "r²SCAN binds monovalent Cu in halides too weakly against divalent Cu and the metal, by 0.3 to 0.5 eV for each Cu atom in our tests against measurement. So it makes the real CuCl, CuBr and CuI unstable, and halides with less Cu too stable.", "Technetium has no stable isotope, so this crystal is radioactive.", "Without a U, r²SCAN can turn an insulating oxide or halide with moments into a metal.", "r²SCAN can give a metal moments that are too large, or that the real one lacks, and can choose the wrong order."], "caution": "Some of these results are doubtful; see the notes after them.", "structure": {"cell": {"a": 15.224, "b": 5.594, "c": 5.104, "beta": 97.87}, "sites": [["Cu", "2a", 0, 0, 0], ["Cu", "4f", 0.25, 0.25, 0.5], ["Tc", "2d", 0, 0.5, 0.5], ["Br", "4i", 0.1901, 0, 0.1683], ["F", "4i", 0.3804, 0, 0.5857], ["F", "8j", 0.0339, 0.2493, 0.7616]], "relaxed_in": "r²SCAN", "before_relaxation": {"source": "a calculated one from the Alexandria database", "space_group": "C2/m", "cell": {"a": 14.393, "b": 5.846, "c": 4.949, "beta": 94.09}, "sites": [["Cu", "2a", 0, 0, 0], ["Cu", "4f", 0.25, 0.25, 0.5], ["Tc", "2d", 0, 0.5, 0.5], ["Br", "4i", 0.1931, 0, 0.1696], ["F", "4i", 0.3781, 0, 0.6477], ["F", "8j", 0.0447, 0.2552, 0.7521]]}}, "values": {"formation_energy_eV_per_atom": -1.549, "energy_above_hull_meV_per_atom": 58, "cohesive_energy_eV_per_atom": 3.71, "band_gap_eV": 0.0, "states_at_fermi_level_per_eV_per_atom": 0.33, "unenhanced_sommerfeld_coefficient_mJ_per_K2_per_mol_of_atoms": 0.79, "density_g_per_cm3": 4.34, "volume_Å3_per_atom": 17.94, "magnetic_order": "ferrimagnetic", "kind_of_order_is_decided_in_this_method": true, "net_moment_μB_per_formula_unit": 2.0, "dimensions_of_bonding": 3, "is_polar": false, "nearest_neighbours_Å": {"Tc–F": 1.93, "Cu–F": 1.97, "Cu–Br": 2.29}, "neighbours": {"Cu1": "4 F at 1.97 Å and 2 Br at 2.90 Å [CuF₄Br₂ octahedron, angles 81 to 99°]", "Cu2": "2 Br at 2.29 Å, 2 F at 2.42 Å and 2 Cu at 2.80 Å [CuBr₂F₂, flat, with angles of 89, 91 and 180°]", "Tc": "6 F (2 at 1.93 and 4 at 1.96 Å) [TcF₆ octahedron]", "Br": "3 Cu (2 at 2.29 and 1 at 2.90 Å, the nearest two 75° apart)", "F1": "1 Tc at 1.93 Å and 2 Cu at 2.42 Å", "F2": "1 Tc at 1.96 Å and 1 Cu at 1.97 Å (Tc–F–Cu 150°)"}, "shortest_distances_of_other_pairs_Å": {"Cu–Tc": 3.79}, "lowest_mixture_of_other_formulas": [{"formula": "CuTcF6", "space_group": "R-3", "share_of_atoms": 0.667, "formation_energy_eV_per_atom": -2.222, "structure_is_from": "OQMD"}, {"formula": "Cu3Br4", "space_group": "P-43m", "share_of_atoms": 0.292, "formation_energy_eV_per_atom": -0.432, "structure_is_from": "OQMD"}, {"formula": "Cu", "share_of_atoms": 0.042}], "energy_above_that_mixture_meV_per_atom": 58}, "notes_on_the_results": {"notes": ["Through its 2 Br and 4 F, Cu1 shares corners with 4 Cu (Cu–Br–Cu 120°) and 4 Tc. Through its 2 Br and 2 F, Cu2 shares edges with 2 Cu, and corners with 2 Cu (Cu–Br–Cu 120°) and 2 Tc. Through its 6 F, Tc shares corners with 8 Cu.", "Started from a learned potential's guess instead, DFT relaxes the crystal into another form, which isn't clearly lower.", "Its Fermi level lies about 0.3 eV below a gap of about 1.2 eV, with 1 hole between them for every 12 atoms."]}, "run_times": {"relaxation_and_ground_state": ["The learned potential PET-MAD, first guess at the structure, which DFT may not use (12 atoms): 10 s on 4 vCPUs (AMD EPYC).", "r²SCAN single point, 4 runs (12 atoms): from 7 s (144 k-points, light settings) to 8 s (48 k-points, spin-polarised) on 4 vCPUs (AMD EPYC), summing to 30 s.", "r²SCAN single point, 42 runs (spin-polarised): from 7 s (12 atoms, 144 k-points, light settings) to 99 s (24 atoms, 98 k-points, light settings) on 16 vCPUs, summing to 15 min.", "r²SCAN relaxation, 7 runs (12 atoms, spin-polarised): from 6 s (75 k-points, 2 steps) to 35 s (192 k-points, 10 steps) on 16 vCPUs, summing to 2.4 min.", "r²SCAN single point with band energies, 2 runs (12 atoms, 480 k-points, spin-polarised): 39 s (bands at 35 k-points) and 40 s (bands at 316 k-points) on 16 vCPUs (Intel Xeon).", "Together these used 5.0 vCPU-hours."]}}